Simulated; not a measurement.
{"material": "CuAl on Si(111)", "family": "metallic compounds on silicon and germanium", "design": {"semiconductor": "Si", "face": "(111)", "contact": "CuAl"}, "name": "CuAl on Si(111)", "semiconductor": "Si", "semiconductor_face": "(111)", "contact": "CuAl", "contact_structure": "relaxed from COD 9017528", "contact_space_group": "C2/m", "spin": "none, so any magnetic order is left out", "terminating_element": null, "segregated_element": null, "method": "Periodic cells of alternating semiconductor and contact, each with two interfaces and its own orientation of the contact, which takes the strain. The learned potential PET-MAD chose each cell's endings and arrangement. Our DFT code then relaxed all but the semiconductor's middle in r²SCAN (PAW, 480 eV). A barrier joins r²SCAN's Fermi level to the bulk's HSE06 band edges through the electrostatic potential in that middle, with spin–orbit coupling in the valence edge. It and the interface energy are means of the cell's two interfaces. The interface energy is against the bulk semiconductor and the strained contact, whose strain energy is the learned potential's, at the chemical potentials given, which are in the middle of any range that is left free, and against the pure element for any added atoms. That with no reservoir has each cell at the potentials that favour it least, of those that the two crystals allow. A relaxation has settled once its forces are under 0.12 eV/Å and the next step promises under 0.03 eV, or once they are under 0.35 eV/Å and two steps have gained under 0.03 eV.", "check_against_measurements": {"summary": "This method failed its comparison with measurements on such contacts. Against published barriers of 12 compound contacts on Si and Ge, half of them sputtered nitrides and most with one reading, it was 0.30 eV off (root mean square). The difference between two contacts was 0.36 eV off, which is worse than the 0.26 eV of predicting none, and had the right sign in only 7 of 18 pairs that differ by 0.2 eV or more. Three of the nitrides, including the worst miss, had an amorphous layer at the interface, which the calculation lacks, but it fails without them too. SiGe and interface energies are unchecked. So these values are this method's, and aren't known to be a real contact's.", "properties": {}}, "notes": ["every interface is clean and at 0 K; the search lets the outer 3 to 4 Å of each crystal mix, which for a reactive metal can take up most or all of the contact, as that may be only 11 Å thick", "the search is short and can miss the lowest arrangement, and the barriers have no image lowering or band bending", "the k-mesh is shifted to leave out the zone's centre, so states at a band's very edge aren't sampled; a negative barrier means that the Fermi level lies in the band, and its size is rough", "VASP supplied the band edges' small steps from the k-mesh to the true extrema, and the spin–orbit shift"], "electron_barrier_eV": 0.56, "hole_barrier_eV": 0.56, "hse06_band_gap_eV": 1.12, "interface_energy_J_per_m2": 0.79, "interface_energy_with_no_reservoir_J_per_m2": 0.9, "values_are": "means over the cells", "cells_without_a_result": 0, "barrier_standard_error_eV": 0.1, "barrier_standard_error_is": "from the 0.14 eV by which such a contact's cells usually scatter", "chemical_potentials_against_the_elements_eV": {"Si": 0.0, "Cu": -0.24, "Al": -0.24}, "cells": [{"contact_face": "(100)", "contact_strains_percent": [-2.7, -5.4], "area_angstrom2": 51.3, "formula": "Al30Cu34Si56", "electron_barrier_eV": 0.52, "hole_barrier_eV": 0.6, "interface_energy_J_per_m2": 0.77, "k_mesh": [4, 4, 1], "largest_force_eV_per_angstrom": 0.038, "relaxation_settled": true, "thickest_mixed_layer_angstrom": 0.0, "contact_atoms": 64, "contact_atoms_over_3.6_angstrom_from_the_semiconductors": 44, "structure_from_the_learned_potential": {"lattice_angstrom": [[7.693, 0.0, 0.0], [-3.846, 6.662, 0.0], [-3.863, 2.169, 38.09]], "species": ["Cu", "Cu", "Al", "Al", "Cu", "Cu", "Al", "Al", "Al", "Al", "Cu", "Cu", "Cu", "Cu", "Si", "Si", "Si", "Si", "Si", "Si", "Si", "Si", "Si", "Si", "Si", "Si", "Si", "Si", "Si", "Si", "Si", "Si", "Si", "Si", "Si", "Si", "Si", "Si", "Si", "Si", "Si", "Si", "Si", "Si", "Si", "Si", "Si", "Si", "Si", "Si", "Si", "Si", "Si", "Si", "Si", "Si", "Si", "Si", "Si", "Si", "Si", "Si", "Si", "Si", "Si", "Si", "Si", "Si", "Si", "Si", "Cu", "Cu", "Cu", "Cu", "Al", "Al", "Al", "Al", "Cu", "Cu", "Al", "Al", "Cu", "Cu", "Cu", "Cu", "Al", "Al", "Al", "Al", "Cu", "Cu", "Cu", "Cu", "Al", "Al", "Al", "Al", "Cu", "Cu", "Al", "Al", "Cu", "Cu", "Cu", "Cu", "Al", "Al", "Al", "Al", "Cu", "Cu", "Cu", "Cu", "Al", "Al", "Al", "Al", "Cu", "Cu"], "cartesian_positions_angstrom": [[3.851, 2.248, -13.945], [0.006, 2.248, -13.945], [1.928, 5.536, -13.951], [-1.918, 5.536, -13.951], [0.005, 6.663, -12.911], [-3.841, 6.663, -12.911], [5.775, 1.492, -12.547], [1.928, 1.491, -12.545], [0.004, 4.264, -12.333], [3.851, 4.264, -12.333], [1.926, 5.647, -11.49], [-1.92, 5.647, -11.49], [0.004, 2.187, -11.266], [3.851, 2.187, -11.266], [1.927, 3.414, -10.648], [-1.919, 3.414, -10.648], [-0.001, 6.653, -10.518], [3.846, 6.653, -10.518], [1.93, 3.342, -8.288], [-1.917, 3.342, -8.288], [0.007, 6.652, -8.203], [3.854, 6.652, -8.203], [5.776, 1.127, -7.468], [1.93, 1.127, -7.468], [0.006, 4.424, -7.457], [3.852, 4.424, -7.457], [1.923, 1.11, -5.104], [0.0, 4.442, -5.104], [5.77, 1.11, -5.104], [3.846, 4.442, -5.104], [3.846, 2.221, -4.318], [1.923, 5.552, -4.318], [0.0, 2.221, -4.318], [-1.923, 5.552, -4.318], [3.846, 2.221, -1.963], [1.923, 5.552, -1.963], [0.0, 2.221, -1.963], [-1.923, 5.552, -1.963], [-1.923, 3.331, -1.178], [-3.846, 6.662, -1.178], [1.923, 3.331, -1.178], [0.0, 6.662, -1.178], [-1.923, 3.331, 1.178], [-3.846, 6.662, 1.178], [1.923, 3.331, 1.178], [0.0, 6.662, 1.178], [0.0, 4.442, 1.963], [1.923, 1.11, 1.963], [3.846, 4.442, 1.963], [5.77, 1.11, 1.963], [0.0, 4.442, 4.318], [1.923, 1.11, 4.318], [3.846, 4.442, 4.318], [5.77, 1.11, 4.318], [1.923, 5.552, 5.104], [3.846, 2.221, 5.104], [-1.923, 5.552, 5.104], [0.0, 2.221, 5.104], [3.84, 2.238, 7.456], [-0.006, 2.238, 7.456], [1.917, 5.535, 7.467], [-1.929, 5.535, 7.468], [-0.006, 0.01, 8.202], [3.84, 0.011, 8.201], [5.764, 3.32, 8.285], [1.917, 3.32, 8.284], [-0.012, 0.022, 10.519], [3.834, 0.022, 10.519], [5.757, 3.265, 10.647], [1.911, 3.265, 10.646], [-0.012, 4.486, 11.274], [3.834, 4.487, 11.274], [1.911, 1.026, 11.488], [5.757, 1.026, 11.488], [-0.014, 2.406, 12.333], [3.833, 2.406, 12.333], [-1.935, 5.177, 12.558], [1.912, 5.177, 12.559], [3.835, 6.669, 12.911], [-0.012, 6.67, 12.912], [1.911, 1.138, 13.951], [5.758, 1.138, 13.951], [-0.012, 4.418, 13.951], [3.834, 4.418, 13.951], [3.835, 2.192, 15.064], [-0.012, 2.192, 15.064], [1.912, 3.724, 15.259], [-1.935, 3.724, 15.259], [-0.014, 6.419, 15.511], [3.832, 6.419, 15.511], [1.912, 1.239, 16.358], [5.758, 1.239, 16.358], [3.835, 4.292, 16.644], [-0.011, 4.292, 16.644], [1.908, 5.775, 17.504], [-1.938, 5.775, 17.504], [3.836, 1.813, 17.761], [-0.01, 1.813, 17.761], [1.912, 3.343, 17.956], [-1.934, 3.343, 17.956], [3.835, 4.42, 19.046], [-0.012, 4.42, 19.046], [1.912, 1.088, 19.047], [5.758, 1.088, 19.047], [-1.934, 5.496, 20.136], [1.912, 5.496, 20.136], [-0.011, 0.362, 20.332], [3.836, 0.362, 20.332], [5.756, 3.065, 20.589], [1.91, 3.065, 20.589], [3.836, 4.548, 21.449], [-0.011, 4.548, 21.449], [1.912, 0.938, 21.735], [5.759, 0.938, 21.735], [-0.015, 2.421, 22.581], [3.832, 2.421, 22.581], [-1.933, 5.114, 22.834], [1.914, 5.114, 22.835], [-0.01, -0.017, 23.03], [3.836, -0.017, 23.03]]}, "structure_relaxed_in_r2scan": {"lattice_angstrom": [[7.693, 0.0, 0.0], [-3.846, 6.662, 0.0], [-3.858, 2.172, 38.047]], "species": ["Cu", "Cu", "Al", "Al", "Cu", "Cu", "Al", "Al", "Al", "Al", "Cu", "Cu", "Cu", "Cu", "Si", "Si", "Si", "Si", "Si", "Si", "Si", "Si", "Si", "Si", "Si", "Si", "Si", "Si", "Si", "Si", "Si", "Si", "Si", "Si", "Si", "Si", "Si", "Si", "Si", "Si", "Si", "Si", "Si", "Si", "Si", "Si", "Si", "Si", "Si", "Si", "Si", "Si", "Si", "Si", "Si", "Si", "Si", "Si", "Si", "Si", "Si", "Si", "Si", "Si", "Si", "Si", "Si", "Si", "Si", "Si", "Cu", "Cu", "Cu", "Cu", "Al", "Al", "Al", "Al", "Cu", "Cu", "Al", "Al", "Cu", "Cu", "Cu", "Cu", "Al", "Al", "Al", "Al", "Cu", "Cu", "Cu", "Cu", "Al", "Al", "Al", "Al", "Cu", "Cu", "Al", "Al", "Cu", "Cu", "Cu", "Cu", "Al", "Al", "Al", "Al", "Cu", "Cu", "Cu", "Cu", "Al", "Al", "Al", "Al", "Cu", "Cu"], "cartesian_positions_angstrom": [[3.849, 2.257, -13.947], [0.002, 2.257, -13.947], [1.927, 5.54, -13.945], [-1.92, 5.54, -13.945], [0.011, 6.675, -12.925], [-3.836, 6.675, -12.925], [5.777, 1.492, -12.513], [1.931, 1.492, -12.513], [0.003, 4.274, -12.308], [3.849, 4.274, -12.308], [1.922, 5.642, -11.488], [-1.924, 5.642, -11.488], [0.004, 2.187, -11.261], [3.851, 2.187, -11.261], [1.939, 3.389, -10.651], [-1.908, 3.389, -10.651], [0.007, 6.65, -10.529], [3.853, 6.65, -10.529], [1.927, 3.342, -8.288], [-1.919, 3.342, -8.288], [0.006, 6.641, -8.208], [3.852, 6.641, -8.208], [5.773, 1.122, -7.473], [1.927, 1.122, -7.473], [0.003, 4.422, -7.458], [3.849, 4.422, -7.458], [1.923, 1.11, -5.104], [0.0, 4.442, -5.104], [5.77, 1.11, -5.104], [3.846, 4.442, -5.104], [3.846, 2.221, -4.318], [1.923, 5.552, -4.318], [0.0, 2.221, -4.318], [-1.923, 5.552, -4.318], [3.846, 2.221, -1.963], [1.923, 5.552, -1.963], [0.0, 2.221, -1.963], [-1.923, 5.552, -1.963], [-1.923, 3.331, -1.178], [-3.846, 6.662, -1.178], [1.923, 3.331, -1.178], [0.0, 6.662, -1.178], [-1.923, 3.331, 1.178], [-3.846, 6.662, 1.178], [1.923, 3.331, 1.178], [0.0, 6.662, 1.178], [0.0, 4.442, 1.963], [1.923, 1.11, 1.963], [3.846, 4.442, 1.963], [5.77, 1.11, 1.963], [0.0, 4.442, 4.318], [1.923, 1.11, 4.318], [3.846, 4.442, 4.318], [5.77, 1.11, 4.318], [1.923, 5.552, 5.104], [3.846, 2.221, 5.104], [-1.923, 5.552, 5.104], [0.0, 2.221, 5.104], [3.841, 2.244, 7.461], [-0.006, 2.244, 7.461], [1.917, 5.544, 7.476], [-1.929, 5.544, 7.476], [-0.009, 0.025, 8.215], [3.838, 0.025, 8.215], [5.762, 3.323, 8.295], [1.916, 3.323, 8.295], [-0.015, 0.019, 10.539], [3.832, 0.019, 10.539], [5.746, 3.28, 10.661], [1.9, 3.28, 10.661], [-0.013, 4.482, 11.272], [3.833, 4.482, 11.272], [1.915, 1.027, 11.501], [5.762, 1.027, 11.501], [-0.012, 2.394, 12.32], [3.834, 2.394, 12.32], [-1.94, 5.176, 12.523], [1.906, 5.176, 12.523], [3.827, 6.655, 12.938], [-0.02, 6.655, 12.938], [1.91, 1.129, 13.96], [5.756, 1.129, 13.96], [-0.012, 4.41, 13.961], [3.834, 4.41, 13.961], [3.832, 2.202, 15.076], [-0.014, 2.202, 15.077], [1.913, 3.696, 15.266], [-1.934, 3.696, 15.266], [-0.01, 6.43, 15.522], [3.837, 6.43, 15.522], [1.909, 1.214, 16.359], [5.755, 1.214, 16.359], [3.834, 4.314, 16.628], [-0.013, 4.314, 16.628], [1.905, 5.757, 17.486], [-1.942, 5.757, 17.486], [3.834, 1.82, 17.752], [-0.013, 1.82, 17.752], [1.912, 3.319, 17.942], [-1.935, 3.319, 17.942], [3.835, 4.42, 19.034], [-0.011, 4.42, 19.034], [1.912, 1.089, 19.034], [5.758, 1.089, 19.034], [-1.934, 5.521, 20.126], [1.912, 5.521, 20.126], [-0.01, 0.357, 20.315], [3.837, 0.357, 20.315], [5.765, 3.084, 20.582], [1.919, 3.084, 20.582], [3.837, 4.528, 21.44], [-0.009, 4.528, 21.44], [1.915, 0.964, 21.706], [5.762, 0.964, 21.706], [-0.013, 2.409, 22.542], [3.834, 2.409, 22.542], [-1.935, 5.146, 22.801], [1.912, 5.146, 22.801], [-0.007, -0.024, 22.99], [3.839, -0.024, 22.99]]}}, {"contact_face": "(100)", "contact_strains_percent": [-2.7, -5.4], "area_angstrom2": 51.3, "formula": "Al26Cu28Si64", "electron_barrier_eV": 0.6, "hole_barrier_eV": 0.52, "interface_energy_J_per_m2": 0.8, "k_mesh": [4, 4, 1], "largest_force_eV_per_angstrom": 0.035, "relaxation_settled": true, "thickest_mixed_layer_angstrom": 0.0, "contact_atoms": 54, "contact_atoms_over_3.6_angstrom_from_the_semiconductors": 34, "structure_from_the_learned_potential": {"lattice_angstrom": [[7.693, 0.0, 0.0], [-3.846, 6.662, 0.0], [-0.127, -2.279, 38.892]], "species": ["Cu", "Cu", "Cu", "Cu", "Al", "Al", "Al", "Al", "Cu", "Cu", "Cu", "Cu", "Al", "Al", "Si", "Si", "Si", "Si", "Si", "Si", "Si", "Si", "Si", "Si", "Si", "Si", "Si", "Si", "Si", "Si", "Si", "Si", "Si", "Si", "Si", "Si", "Si", "Si", "Si", "Si", "Si", "Si", "Si", "Si", "Si", "Si", "Si", "Si", "Si", "Si", "Si", "Si", "Si", "Si", "Si", "Si", "Si", "Si", "Si", "Si", "Si", "Si", "Si", "Si", "Si", "Si", "Si", "Si", "Si", "Si", "Si", "Si", "Si", "Si", "Si", "Si", "Si", "Si", "Cu", "Cu", "Cu", "Cu", "Al", "Al", "Al", "Al", "Cu", "Cu", "Al", "Al", "Cu", "Cu", "Cu", "Cu", "Al", "Al", "Al", "Al", "Cu", "Cu", "Cu", "Cu", "Al", "Al", "Al", "Al", "Cu", "Cu", "Cu", "Cu", "Al", "Al", "Cu", "Cu", "Al", "Al", "Al", "Al"], "cartesian_positions_angstrom": [[2.121, 1.222, -17.409], [0.198, 4.553, -17.409], [5.737, 1.091, -17.064], [3.814, 4.422, -17.064], [0.262, 0.151, -16.221], [-1.661, 3.482, -16.221], [-0.286, 6.497, -16.002], [1.637, 3.166, -16.002], [2.016, 5.605, -15.885], [3.939, 2.274, -15.885], [1.922, 1.111, -14.742], [-0.002, 4.442, -14.742], [3.841, 4.438, -14.476], [5.764, 1.107, -14.476], [-1.788, 5.634, -13.877], [0.135, 2.303, -13.877], [1.705, 5.428, -13.579], [3.629, 2.097, -13.579], [0.051, 2.247, -11.496], [-1.872, 5.578, -11.496], [1.923, 5.548, -11.296], [3.846, 2.217, -11.296], [0.048, 0.024, -10.676], [-1.876, 3.355, -10.677], [1.918, 3.324, -10.545], [-0.006, 6.655, -10.545], [-3.832, 6.668, -8.293], [-1.909, 3.337, -8.294], [-0.001, 6.66, -8.207], [1.922, 3.328, -8.207], [3.862, 4.447, -7.475], [5.785, 1.116, -7.475], [1.92, 1.105, -7.447], [-0.004, 4.436, -7.448], [1.923, 1.11, -5.104], [0.0, 4.442, -5.104], [5.77, 1.11, -5.104], [3.846, 4.442, -5.104], [3.846, 2.221, -4.318], [1.923, 5.552, -4.318], [0.0, 2.221, -4.318], [-1.923, 5.552, -4.318], [3.846, 2.221, -1.963], [1.923, 5.552, -1.963], [0.0, 2.221, -1.963], [-1.923, 5.552, -1.963], [-1.923, 3.331, -1.178], [-3.846, 6.662, -1.178], [1.923, 3.331, -1.178], [0.0, 6.662, -1.178], [-1.923, 3.331, 1.178], [-3.846, 6.662, 1.178], [1.923, 3.331, 1.178], [0.0, 6.662, 1.178], [0.0, 4.442, 1.963], [1.923, 1.11, 1.963], [3.846, 4.442, 1.963], [5.77, 1.11, 1.963], [0.0, 4.442, 4.318], [1.923, 1.11, 4.318], [3.846, 4.442, 4.318], [5.77, 1.11, 4.318], [1.923, 5.552, 5.104], [3.846, 2.221, 5.104], [-1.923, 5.552, 5.104], [0.0, 2.221, 5.104], [1.932, 5.559, 7.451], [3.855, 2.228, 7.451], [-1.938, 5.544, 7.48], [-0.015, 2.213, 7.48], [3.849, 0.004, 8.213], [1.926, 3.335, 8.213], [5.759, 3.326, 8.294], [3.836, 6.657, 8.294], [3.848, 0.014, 10.545], [1.925, 3.345, 10.544], [5.69, 3.295, 10.668], [3.767, 6.626, 10.668], [-1.901, 5.575, 11.312], [0.022, 2.244, 11.312], [1.829, 5.509, 11.529], [3.752, 2.178, 11.529], [3.985, 4.531, 12.353], [5.908, 1.2, 12.353], [1.58, 0.923, 12.587], [-0.344, 4.253, 12.591], [3.834, 0.004, 12.943], [1.91, 3.335, 12.943], [3.853, 2.236, 13.982], [1.93, 5.567, 13.983], [-0.041, 2.205, 13.982], [-1.965, 5.538, 13.982], [3.803, 4.427, 15.098], [5.726, 1.096, 15.098], [0.32, 0.196, 15.294], [-1.602, 3.528, 15.293], [1.693, 3.208, 15.542], [-0.231, 6.54, 15.542], [2.014, 5.615, 16.389], [3.937, 2.284, 16.389], [-2.072, 5.477, 16.682], [-0.149, 2.147, 16.682], [2.096, 1.222, 17.538], [0.172, 4.553, 17.538], [3.473, 4.237, 17.793], [5.396, 0.906, 17.793], [-0.012, 0.005, 17.986], [-1.935, 3.336, 17.986], [1.882, 5.539, 19.082], [3.806, 2.208, 19.082], [-1.967, 5.539, 19.086], [-0.044, 2.208, 19.086], [-0.066, 4.416, 20.165], [1.857, 1.085, 20.165], [4.152, 0.189, 20.363], [2.228, 3.52, 20.363], [5.51, 3.194, 20.622], [3.587, 6.525, 20.622]]}, "structure_relaxed_in_r2scan": {"lattice_angstrom": [[7.693, 0.0, 0.0], [-3.846, 6.662, 0.0], [-0.119, -2.293, 38.884]], "species": ["Cu", "Cu", "Cu", "Cu", "Al", "Al", "Al", "Al", "Cu", "Cu", "Cu", "Cu", "Al", "Al", "Si", "Si", "Si", "Si", "Si", "Si", "Si", "Si", "Si", "Si", "Si", "Si", "Si", "Si", "Si", "Si", "Si", "Si", "Si", "Si", "Si", "Si", "Si", "Si", "Si", "Si", "Si", "Si", "Si", "Si", "Si", "Si", "Si", "Si", "Si", "Si", "Si", "Si", "Si", "Si", "Si", "Si", "Si", "Si", "Si", "Si", "Si", "Si", "Si", "Si", "Si", "Si", "Si", "Si", "Si", "Si", "Si", "Si", "Si", "Si", "Si", "Si", "Si", "Si", "Cu", "Cu", "Cu", "Cu", "Al", "Al", "Al", "Al", "Cu", "Cu", "Al", "Al", "Cu", "Cu", "Cu", "Cu", "Al", "Al", "Al", "Al", "Cu", "Cu", "Cu", "Cu", "Al", "Al", "Al", "Al", "Cu", "Cu", "Cu", "Cu", "Al", "Al", "Cu", "Cu", "Al", "Al", "Al", "Al"], "cartesian_positions_angstrom": [[2.104, 1.221, -17.416], [0.181, 4.552, -17.416], [5.733, 1.108, -17.085], [3.81, 4.44, -17.085], [0.25, 0.169, -16.237], [-1.674, 3.5, -16.237], [-0.306, 6.483, -16.023], [1.617, 3.152, -16.023], [2.009, 5.607, -15.894], [3.932, 2.276, -15.894], [1.904, 1.095, -14.746], [-0.02, 4.426, -14.746], [3.836, 4.442, -14.505], [5.759, 1.111, -14.505], [-1.788, 5.609, -13.88], [0.136, 2.278, -13.88], [1.705, 5.402, -13.585], [3.628, 2.071, -13.585], [0.058, 2.237, -11.497], [-1.865, 5.568, -11.497], [1.938, 5.558, -11.297], [3.861, 2.226, -11.297], [0.062, 0.021, -10.67], [-1.861, 3.352, -10.67], [1.925, 3.328, -10.549], [0.002, 6.659, -10.549], [-3.827, 6.662, -8.289], [-1.904, 3.331, -8.289], [0.004, 6.658, -8.21], [1.927, 3.327, -8.21], [3.865, 4.443, -7.475], [5.788, 1.112, -7.475], [1.922, 1.106, -7.448], [-0.001, 4.436, -7.448], [1.923, 1.11, -5.104], [0.0, 4.442, -5.104], [5.77, 1.11, -5.104], [3.846, 4.442, -5.104], [3.846, 2.221, -4.318], [1.923, 5.552, -4.318], [0.0, 2.221, -4.318], [-1.923, 5.552, -4.318], [3.846, 2.221, -1.963], [1.923, 5.552, -1.963], [0.0, 2.221, -1.963], [-1.923, 5.552, -1.963], [-1.923, 3.331, -1.178], [-3.846, 6.662, -1.178], [1.923, 3.331, -1.178], [0.0, 6.662, -1.178], [-1.923, 3.331, 1.178], [-3.846, 6.662, 1.178], [1.923, 3.331, 1.178], [0.0, 6.662, 1.178], [0.0, 4.442, 1.963], [1.923, 1.11, 1.963], [3.846, 4.442, 1.963], [5.77, 1.11, 1.963], [0.0, 4.442, 4.318], [1.923, 1.11, 4.318], [3.846, 4.442, 4.318], [5.77, 1.11, 4.318], [1.923, 5.552, 5.104], [3.846, 2.221, 5.104], [-1.923, 5.552, 5.104], [0.0, 2.221, 5.104], [1.936, 5.564, 7.452], [3.859, 2.233, 7.452], [-1.938, 5.555, 7.479], [-0.015, 2.224, 7.479], [3.853, 0.01, 8.209], [1.93, 3.341, 8.209], [5.76, 3.338, 8.294], [3.837, 6.67, 8.294], [3.842, 0.011, 10.545], [1.918, 3.342, 10.545], [5.712, 3.303, 10.668], [3.789, 6.634, 10.668], [-1.902, 5.576, 11.31], [0.022, 2.245, 11.31], [1.83, 5.516, 11.53], [3.754, 2.184, 11.53], [3.978, 4.531, 12.337], [5.902, 1.2, 12.337], [1.588, 0.925, 12.541], [-0.335, 4.256, 12.542], [3.828, -0.007, 12.967], [1.905, 3.325, 12.967], [3.851, 2.232, 13.985], [1.928, 5.564, 13.985], [-0.05, 2.209, 13.984], [-1.974, 5.54, 13.984], [3.814, 4.429, 15.111], [5.737, 1.098, 15.111], [0.294, 0.185, 15.305], [-1.629, 3.516, 15.304], [1.697, 3.224, 15.56], [-0.226, 6.555, 15.56], [1.997, 5.605, 16.389], [3.92, 2.274, 16.389], [-2.055, 5.486, 16.663], [-0.132, 2.155, 16.663], [2.085, 1.21, 17.527], [0.161, 4.541, 17.527], [3.476, 4.237, 17.789], [5.399, 0.906, 17.789], [-0.029, -0.012, 17.97], [-1.952, 3.32, 17.97], [1.888, 5.542, 19.092], [3.811, 2.211, 19.092], [-1.966, 5.526, 19.078], [-0.043, 2.195, 19.078], [-0.048, 4.417, 20.142], [1.875, 1.086, 20.142], [4.118, 0.171, 20.36], [2.195, 3.502, 20.36], [5.52, 3.205, 20.629], [3.597, 6.536, 20.629]]}}], "notes_on_the_results": {"notes": ["the search could add or remove atoms at the chemical potentials given, as if from a reservoir, and the interface energy includes what that gained; had the two crystals been their only source, with pure elements left over, the same cells would give 0.90 J/m², or less if those elements reacted in turn"]}, "run_times": ["structure search with the learned potential PET-MAD, 2 runs (118 to 120 atoms): 866 to 967 s each on 16 vCPUs (AMD EPYC).", "r²SCAN relaxation in our DFT code, 2 runs (118 to 120 atoms): 79 to 176 s each on 16 vCPUs (AMD EPYC, Intel Xeon).", "r²SCAN single point in our DFT code (120 atoms): 405 s on 16 vCPUs (AMD EPYC).", "r²SCAN single point in our DFT code (118 atoms): 94 s on 16 vCPUs (AMD EPYC)."]}